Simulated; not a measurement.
{"formula": "TaNi2S3", "space_group": "P2_1/m", "property": "band gap", "method": {"name": "HSE06, without phonons or spin–orbit coupling", "program": "dft", "known_error": "In our tests HSE06 closed several narrow gaps, of up to 0.3 eV, and an optical one of 0.75 eV. A zero can also be false where the real crystal has a lower symmetry."}, "notes": ["The calculation keeps the crystal's symmetry, so it could miss a gap that needs orbitals or charges to order, or atoms to pair."], "structure": {"cell": {"a": 6.54, "b": 3.452, "c": 9.237, "beta": 101.2}, "sites": [["Ni", "2e", 0.0728, 0.25, 0.4252], ["Ni", "2e", 0.5905, 0.25, 0.0872], ["Ta", "2e", 0.2272, 0.25, 0.7051], ["S", "2e", 0.5726, 0.25, 0.8378], ["S", "2e", 0.7239, 0.25, 0.4908], ["S", "2e", 0.9459, 0.25, 0.1741]], "relaxed_in": "r²SCAN+rVV10", "starting_structure": "a calculated one from the Alexandria database"}, "values": {"band_gap_eV": 0.0, "band_gap_with_spin_orbit_eV": null}, "ground_state": {"method": "r²SCAN+rVV10", "program": "dft", "energy_above_hull_meV_per_atom": 102, "band_gap_eV": 0.0, "band_gap_with_spin_orbit_eV": 0.0, "magnetic_order": "none"}, "notes_on_the_results": {"notes": ["HSE06 with spin–orbit coupling wasn't run, since so plain a metal would have no gap with it either."]}, "run_times": {"this_property": ["HSE06 single point with band energies (12 atoms, 80 k-points, bands at 10 k-points): 22 s on 16 vCPUs (AMD EPYC).", "HSE06 single point (12 atoms, 80 k-points): 56 s on 16 vCPUs (Intel Xeon).", "Together these used 21 vCPU-minutes."]}}